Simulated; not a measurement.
{"formula": "V6SnGe", "space_group": "Amm2", "property": "relaxed structure and formation energy", "method": {"name": "r²SCAN", "program": "dft", "known_error": "On magnetic metals in our tests, it missed measured formation enthalpies by 0.08 eV per atom and volumes by 2% on average. Its competing phases and elements may have used any of our builds. Put on one zero, their energies agreed within 0.13 meV per atom in nine of ten, but about one magnetic run in fifty ended in another state."}, "notes": ["A learned potential took the relaxation's first steps, and DFT finished it. No distortion of lower symmetry was looked for, except any that an order of spins or orbitals brings, so the crystal may be unstable against one.", "The values with spin–orbit coupling rest on a further run, with no atom moved and the spins started along c. All the others leave it out.", "The hull is built from a list of measured and predicted phases of these elements, in the same method. Most of those were relaxed by a learned potential and then loosely by DFT, which in a few left the potential's cell as it was.", "In our tests the cohesive energies of 22 transition metals missed by 0.4 eV per atom on average, and a compound carries its elements' errors in proportion.", "The states at the Fermi level are averaged over about 0.1 eV.", "A label such as V1 counts that element's sites, in the structure's order.", "The formation energy is relative to bcc V, grey Sn and diamond Ge.", "r²SCAN puts grey tin, the reference for Sn, about 0.1 eV per atom too far below white tin, the metal (against the real difference in Mehl et al., arXiv:2010.07168). So a metal's formation energy can be about 0.1 eV too high for each Sn atom, as our fit to measured intermetallics also finds, with a wide scatter. That changes its energy above the hull only where elemental Sn is a competing phase.", "r²SCAN can give a metal moments that are too large, or that the real one lacks, and can choose the wrong order."], "caution": "Some of these results are doubtful; see the notes after them.", "structure": {"cell": {"a": 4.37, "b": 5.884, "c": 9.004}, "sites": [["V", "2a", 0, 0, 0], ["V", "2b", 0.5, 0, 0.2625], ["V", "4d", 0, 0.2464, 0.7321], ["V", "4e", 0.5, 0.2384, 0.0337], ["Sn", "2a", 0, 0, 0.4748], ["Ge", "2b", 0.5, 0, 0.7882]], "relaxed_in": "r²SCAN", "before_relaxation": {"source": "a calculated one from the Alexandria database", "space_group": "Amm2", "cell": {"a": 4.367, "b": 5.848, "c": 9.072}, "sites": [["V", "2a", 0, 0, 0], ["V", "2b", 0.5, 0, 0.2617], ["V", "4d", 0, 0.2466, 0.7294], ["V", "4e", 0.5, 0.2336, 0.0339], ["Sn", "2a", 0, 0, 0.4731], ["Ge", "2b", 0.5, 0, 0.786]]}}, "values": {"formation_energy_eV_per_atom": -0.188, "energy_above_hull_meV_per_atom": 78, "cohesive_energy_eV_per_atom": 4.58, "band_gap_eV": 0.0, "states_at_fermi_level_per_eV_per_atom": 0.73, "unenhanced_sommerfeld_coefficient_mJ_per_K2_per_mol_of_atoms": 1.72, "density_g_per_cm3": 7.13, "volume_Å3_per_atom": 14.47, "magnetic_order": "ferrimagnetic", "kind_of_order_is_decided_in_this_method": false, "net_moment_μB_per_formula_unit": 1.97, "formation_energy_with_spin_orbit_eV_per_atom": -0.188, "band_gap_with_spin_orbit_eV": 0.0, "states_at_fermi_level_with_spin_orbit_per_eV_per_atom": 0.73, "dimensions_of_bonding": 3, "is_polar": true, "nearest_neighbours_Å": {"V–V": 2.49, "V–Ge": 2.62, "V–Sn": 2.65}, "neighbours": {"V1": "10 V (8 at 2.57 to 2.81 and 2 at 3.22 Å), 2 Ge at 2.90 Å and 2 Sn at 2.95 Å", "V2": "10 V at 2.49 to 3.22 Å, 2 Sn at 2.90 Å and 2 Ge at 2.95 Å", "V3": "8 V at 2.57 to 2.98 Å, 2 Sn at 2.65 and 2.73 Å and 2 Ge at 2.67 Å [anticuboctahedron]", "V4": "8 V at 2.49 to 3.08 Å, 2 Ge at 2.62 and 2.76 Å and 2 Sn at 2.72 Å", "Sn": "12 V at 2.65 to 2.95 Å [anticuboctahedron]", "Ge": "12 V at 2.62 to 2.95 Å [anticuboctahedron]"}, "shortest_distances_of_other_pairs_Å": {"Sn–Ge": 3.57}, "lowest_mixture_of_other_formulas": [{"formula": "V3Ge", "space_group": "Pm-3n", "share_of_atoms": 0.5, "formation_energy_eV_per_atom": -0.384, "structure_is_from": "the Materials Project"}, {"formula": "V3Sn", "space_group": "Pm-3n", "share_of_atoms": 0.5, "formation_energy_eV_per_atom": -0.147, "structure_is_from": "the Materials Project"}], "energy_above_that_mixture_meV_per_atom": 78}, "notes_on_the_results": {"notes": ["Another structure of this formula, one built by analogy with a form of V₆GeSi, in space group Pm-3, lies 37 meV per atom below the crystal. That structure has a formation energy of −0.225 eV per atom and 14.1 Å³ per atom, and is listed with 8 atoms in its primitive cell. On its own mesh of k-points, that structure's gap is zero in r²SCAN.", "The magnetic order is undecided, since the lowest states are too close to rank with confidence."]}, "run_times": {"relaxation_and_ground_state": ["The learned potential PET-OMat, first guess at the structure, which DFT may not use (8 atoms): 8 s on 4 vCPUs (AMD EPYC).", "r²SCAN single point, 3 runs (8 atoms, spin-polarised): from 1.7 min (96 k-points) to 8.9 min (420 k-points, light settings) on 4 vCPUs (Intel Xeon), summing to 18 min.", "r²SCAN single point, 3 runs (8 atoms, 420 k-points, spin-polarised, light settings): 91 s to 5.4 min each on 16 vCPUs, summing to 8.6 min.", "r²SCAN relaxation, 5 runs: from 8 s (8 atoms, 320 k-points, 8 steps) to 78 s (16 atoms, 180 k-points, spin-polarised, 12 steps) on 16 vCPUs, summing to 4.3 min.", "r²SCAN single point, 10 runs (8 atoms): from 23 s (420 k-points, light settings) to 56 s (420 k-points, spin-polarised, light settings) on 4 vCPUs (Intel Xeon), summing to 7.7 min.", "r²SCAN single point, 28 runs (spin-polarised): from 9 s (16 atoms, 210 k-points, light settings) to 2.3 min (16 atoms, 384 k-points) on 16 vCPUs, summing to 13 min.", "r²SCAN single point with band energies (8 atoms, 768 k-points, bands at 317 k-points, spin-polarised): 44 s on 16 vCPUs (Intel Xeon).", "r²SCAN single point with density of states (8 atoms, 216 k-points, 1,728-point k-mesh for the density of states, spin-polarised): 12 s on 16 vCPUs (AMD EPYC).", "r²SCAN+SOC single point with density of states (8 atoms, 216 k-points, 1,728-point k-mesh for the density of states): 94 s on 16 vCPUs (Intel Xeon).", "Together these used 9.4 vCPU-hours."]}}